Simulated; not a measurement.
{"material": "amorphous Hf₅₂Si₄₈ oxynitride with 47% N", "family": "amorphous high-κ oxides", "design": {"base": "Hf", "second": "Si", "second_percent": 48, "third": null, "third_percent": 0, "fourth": null, "fourth_percent": 0, "nitrogen": 47}, "nominal_atomic_percent": {"Hf": 19.85, "N": 29.06, "O": 32.77, "Si": 18.32}, "method": "One cell of this glass, which learned potentials quenched from the melt and DFT then relaxed. One cell's values scatter about the glass's. Springs kept the hot anions from pairing. So fast a quench leaves more disorder than a real glass has, and the composition may really crystallise or unmix. VASP then calculated the cells in r²SCAN+rVV10 at one k-point, without spin. A cell counts as relaxed if no force is over 0.15 eV/Å. A learned potential proposes how the ions follow a strain or a field, and directions in which it slides are pinned. That can leave one cell's modulus a fifth too high. The moduli are Voigt's averages, an upper bound. Neighbours are counted within 1.32 times the cation's usual distance to its three nearest anions, and their means are over the cations. The mean bond length averages each kind of bond's median. The formation energy is from the elements' crystals and molecules, whose runs had their own cutoff and k-meshes, with no correction. The electrons' responses are plain r²SCAN's. The spectrum is of independent electrons on a finer mesh, with the empty bands raised by HSE06's shift. Tauc's line is fitted where α is 30,000 to 200,000 per cm, and no gap is given where it ends well below the cells' lowest transitions. The index is at 633 nm, from ε∞ in a finite field, with that spectrum's dispersion.", "check_against_measurements": {"summary": "Against measurements on dense films and bulk glasses of oxides and oxynitrides, this method's mean error, and its root-mean-square error in a change, were: density 1% low and 5% (45 cases); Young's modulus 18% low and 21% (29 cases); index 1% high and 3% (34 cases); dielectric constant κ 3% low and 37% (76 cases); Tauc gap 13% low and 23% (31 cases, and 1 with no value). Over amorphous materials of all sorts, they were 1% high and 2% for 50 bond lengths, and 1% high and 13% for 53 coordination numbers. No formation energy or thermal conductivity was compared.", "properties": {"density": {"bar": "met", "least_change_taken_as_resolved": "12%"}, "Young's modulus": {"bar": "missed, with an error in a change of 21% (23% among films), against a bar of 11% and 64% for predicting no change", "least_change_taken_as_resolved": "26%"}, "refractive index": {"bar": "missed, with an error in a change of 4.1% among films, against a bar of 3.5% and 19% for predicting no change", "least_change_taken_as_resolved": "7%"}, "dielectric constant κ": {"bar": "missed, with an error in a change of 37% (45% among films), against a bar of 15% and 90% for predicting no change", "least_change_taken_as_resolved": "57%"}, "Tauc gap": {"bar": "missed, with an error in a change of 23%, against a bar of 9% and 39% for predicting no change", "least_change_taken_as_resolved": "26%"}, "mean bond length": {"bar": "missed, with an error in a change of 2.7% among films, against a bar of 2% and 22% for predicting no change", "least_change_taken_as_resolved": "4%"}, "mean coordination number": {"bar": "missed, with an error in a change of 13% (15% among films), against a bar of 10% and 69% for predicting no change", "least_change_taken_as_resolved": "17%"}}}, "atoms_in_the_cell": {"Hf": 20, "N": 30, "O": 33, "Si": 19}, "density_g_per_cm3": 6.716, "youngs_modulus_gpa": 160.251, "mean_coordination": 5.0, "mean_bond_length_angstrom": 1.969, "formation_energy_ev_per_atom": -2.374, "static_dielectric_constant": 13.305, "refractive_index": 2.125, "tauc_gap_ev": 3.929, "bulk_modulus_gpa": 136.1, "shear_modulus_gpa": 61.457, "electronic_dielectric_constant": 4.341, "hse06_gap_between_levels_at_gamma_ev": 3.853, "failures": [], "structure_from_the_learned_potential": {"cubic_cell_side_angstrom": 10.791, "positions_angstrom": {"Hf": [[0.384, 2.964, 9.544], [8.47, 6.173, 6.773], [3.255, 4.484, 4.287], [1.445, 6.598, 9.666], [6.076, 2.816, 3.274], [4.481, 8.691, 10.573], [7.536, 2.977, 8.805], [5.189, 7.715, 6.042], [4.157, 7.23, 3.068], [9.535, 4.312, 4.286], [7.586, 8.858, 4.394], [0.034, 10.652, 2.217], [9.109, 5.414, 9.901], [6.364, 1.061, 6.145], [1.012, 4.865, 2.014], [5.003, 5.365, 9.162], [8.874, 2.714, 1.492], [9.762, 7.313, 1.73], [4.715, 10.287, 3.132], [2.746, 1.623, 1.123]], "N": [[0.16, 6.178, 0.45], [3.422, 8.607, 6.84], [10.496, 1.508, 8.012], [1.755, 1.567, 5.776], [4.158, 3.318, 2.516], [10.491, 6.071, 3.19], [9.565, 8.357, 4.414], [5.539, 5.937, 2.119], [0.264, 10.618, 4.358], [5.823, 1.811, 9.626], [1.054, 8.016, 5.27], [8.205, 6.213, 0.719], [3.492, 3.883, 6.367], [9.994, 9.645, 6.916], [10.071, 5.813, 5.726], [9.95, 2.476, 5.37], [1.697, 10.661, 0.924], [3.584, 8.87, 2.017], [2.933, 5.646, 2.347], [2.535, 7.984, 10.656], [4.698, 0.582, 1.243], [3.592, 6.585, 5.04], [9.257, 9.994, 9.209], [1.476, 3.202, 7.612], [9.056, 9.365, 1.228], [6.295, 8.312, 0.851], [4.045, 1.136, 7.336], [4.347, 10.18, 9.138], [5.422, 8.515, 4.2], [9.118, 3.288, 10.255]], "O": [[7.661, 4.839, 5.454], [5.359, 1.165, 4.333], [7.305, 0.014, 0.266], [8.096, 10.759, 5.197], [1.385, 3.22, 0.548], [9.136, 1.166, 2.972], [7.276, 7.739, 6.079], [5.069, 7.259, 9.311], [6.774, 4.632, 9.601], [0.701, 8.624, 2.022], [6.91, 10.181, 2.814], [3.057, 1.81, 9.871], [8.979, 7.261, 8.495], [0.564, 8.075, 8.731], [9.849, 0.978, 0.524], [4.321, 4.638, 0.067], [5.723, 5.675, 6.993], [5.61, 9.939, 6.626], [1.364, 4.238, 4.091], [6.292, 3.06, 7.004], [6.813, 2.276, 1.365], [7.911, 3.844, 2.955], [7.481, 2.218, 4.811], [8.563, 4.565, 7.949], [7.746, 7.487, 2.837], [3.073, 10.646, 4.177], [0.214, 4.878, 9.075], [1.818, 6.175, 6.977], [1.485, 1.499, 2.897], [7.92, 1.036, 7.632], [2.941, 5.171, 8.834], [5.415, 4.161, 4.665], [10.322, 3.551, 2.461]], "Si": [[1.72, 0.709, 4.33], [4.149, 10.035, 7.448], [9.39, 0.249, 7.826], [10.588, 6.978, 4.625], [2.896, 2.319, 6.759], [4.319, 1.121, 9.118], [10.669, 9.311, 5.338], [9.01, 10.493, 10.754], [6.202, 4.403, 6.049], [8.887, 1.346, 4.592], [4.299, 4.814, 1.644], [2.088, 9.006, 1.167], [2.42, 7.428, 6.05], [6.873, 6.821, 1.558], [6.015, 1.214, 0.407], [2.357, 4.684, 7.375], [9.918, 8.634, 8.351], [7.332, 9.478, 1.422], [0.35, 2.212, 6.579]]}}, "structure_relaxed_by_dft": {"cubic_cell_side_angstrom": 10.769, "positions_angstrom": {"Hf": [[0.418, 2.933, 9.522], [8.438, 6.165, 6.753], [3.236, 4.466, 4.279], [1.464, 6.578, 9.639], [6.08, 2.802, 3.266], [4.478, 8.685, 10.553], [7.558, 2.968, 8.773], [5.18, 7.706, 6.039], [4.148, 7.208, 3.063], [9.522, 4.303, 4.285], [7.571, 8.846, 4.376], [0.04, 10.637, 2.203], [9.106, 5.4, 9.878], [6.339, 1.053, 6.144], [0.999, 4.864, 1.998], [5.014, 5.345, 9.138], [8.856, 2.72, 1.485], [9.731, 7.303, 1.744], [4.705, 10.268, 3.131], [2.752, 1.659, 1.136]], "N": [[0.155, 6.155, 0.453], [3.398, 8.599, 6.837], [10.481, 1.491, 7.991], [1.76, 1.575, 5.756], [4.128, 3.278, 2.508], [10.47, 6.054, 3.187], [9.55, 8.339, 4.383], [5.531, 5.901, 2.122], [0.242, 10.623, 4.355], [5.799, 1.835, 9.597], [1.05, 8.007, 5.258], [8.202, 6.208, 0.72], [3.511, 3.886, 6.376], [9.964, 9.607, 6.9], [10.055, 5.799, 5.723], [9.919, 2.473, 5.371], [1.713, 10.654, 0.934], [3.592, 8.843, 1.997], [2.934, 5.616, 2.356], [2.535, 7.965, 10.632], [4.689, 0.579, 1.229], [3.576, 6.57, 5.038], [9.234, 9.964, 9.194], [1.463, 3.208, 7.586], [9.032, 9.364, 1.237], [6.275, 8.294, 0.859], [4.046, 1.134, 7.312], [4.322, 10.174, 9.125], [5.402, 8.503, 4.191], [9.122, 3.267, 10.216]], "O": [[7.645, 4.819, 5.442], [5.333, 1.152, 4.346], [7.279, 0.023, 0.255], [8.098, 10.728, 5.184], [1.385, 3.231, 0.56], [9.121, 1.172, 2.952], [7.251, 7.727, 6.056], [5.056, 7.242, 9.301], [6.79, 4.631, 9.584], [0.696, 8.616, 2.007], [6.889, 10.176, 2.81], [3.018, 1.819, 9.842], [8.95, 7.235, 8.483], [0.559, 8.053, 8.727], [9.843, 0.988, 0.505], [4.323, 4.604, 0.062], [5.716, 5.666, 6.975], [5.602, 9.901, 6.633], [1.344, 4.236, 4.121], [6.278, 3.042, 6.986], [6.804, 2.284, 1.349], [7.892, 3.831, 2.961], [7.459, 2.198, 4.795], [8.553, 4.552, 7.929], [7.726, 7.48, 2.83], [3.048, 10.615, 4.153], [0.231, 4.854, 9.07], [1.808, 6.17, 6.978], [1.477, 1.512, 2.886], [7.901, 1.023, 7.619], [2.949, 5.159, 8.823], [5.394, 4.138, 4.645], [10.299, 3.55, 2.464]], "Si": [[1.707, 0.718, 4.317], [4.127, 10.019, 7.438], [9.372, 0.235, 7.809], [10.571, 6.958, 4.619], [2.898, 2.321, 6.745], [4.301, 1.134, 9.1], [10.641, 9.295, 5.316], [8.986, 10.484, 10.733], [6.181, 4.384, 6.033], [8.882, 1.335, 4.579], [4.29, 4.781, 1.641], [2.087, 8.993, 1.16], [2.411, 7.422, 6.044], [6.857, 6.793, 1.55], [5.996, 1.228, 0.393], [2.353, 4.679, 7.368], [9.891, 8.605, 8.337], [7.311, 9.46, 1.422], [0.348, 2.209, 6.565]]}}, "run_times": ["melt and quench on the learned potential PET-MAD-S 1.6 (with VASP's single points, to correct its pressure), 6 runs (97 to 102 atoms): 5,760 to 6,127 s each on 4 vCPUs (AMD EPYC).", "r²SCAN+rVV10 relaxation in VASP, 6 runs (97 to 102 atoms): 303 to 1,045 s each on 16 vCPUs (AMD EPYC, Intel Xeon).", "r²SCAN response to a field in VASP, 4 runs (97 to 102 atoms): 1,147 to 2,060 s each on 16 vCPUs (AMD EPYC, Intel Xeon).", "r²SCAN+rVV10 force constants in VASP, 4 runs (97 to 102 atoms): 508 to 687 s each on 16 vCPUs (AMD EPYC, Intel Xeon).", "r²SCAN+rVV10 elastic constants in VASP, 6 runs (97 to 102 atoms): 770 to 1,124 s each on 16 vCPUs (AMD EPYC, Intel Xeon).", "HSE06 levels in VASP, 4 runs (97 to 102 atoms): 144 to 186 s each on 16 vCPUs (AMD EPYC, Intel Xeon).", "r²SCAN optical spectrum in VASP, 4 runs (97 to 102 atoms): 379 to 738 s each on 16 vCPUs (AMD EPYC, Intel Xeon)."]}